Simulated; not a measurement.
{"formula": "MoSi2", "space_group": "I4/mmm", "property": "core-level shift in X-ray photoemission", "of": {"line": "Mo 3d", "reference": "molybdenum, in space group 229"}, "method": {"name": "r²SCAN without spin–orbit coupling, with a core electron taken out of one atom in a supercell of 27 atoms, and the valence electrons relaxed (ΔSCF). Our own script subtracts the reference crystal's result", "program": "VASP 6.6.1", "known_error": "In our tests on 43 lines of metals it missed the measured shifts by 0.3 eV on average, and Pd's and Pt's in intermetallics were about 0.6 too high."}, "notes": ["A positive shift is a higher binding energy than the reference's. The initial-state part is from the level's depth in the ground state, and the screening part is positive where the hole is screened less well than in the reference. Satellites, vibrations and surfaces are left out.", "The level's depth is from the crystal's own cell, and the screening part from two runs of the supercell with the same settings, with the hole and without. There the hole's atom is a species of its own, and the others may have softer PAW files.", "The reference was calculated at its measured structure."], "caution": "Some of these results are doubtful; see the notes after them.", "values": {"binding_energy_from_the_fermi_level_eV": 227.55, "binding_energy_shift_eV": -0.35, "initial_state_part_eV": -0.5, "screening_part_eV": 0.14, "counted_from": "the Fermi level", "reference_counted_from": "the Fermi level"}, "structure": {"cell": {"a": 3.202, "c": 7.819}, "sites": [["Mo", "2a", 0, 0, 0], ["Si", "4e", 0, 0, 0.3353]], "relaxed_in": "r²SCAN", "starting_structure": "a measured one from the Crystallography Open Database"}, "ground_state": {"method": "r²SCAN", "program": "our DFT code", "energy_above_hull_meV_per_atom": 0, "magnetic_order": "none"}, "notes_on_the_results": {"notes": ["The crystal has too few states at the Fermi level to take the hole's electron, so the supercell is left charged, with no correction for that. The energies may be too low by 0.1 to 0.3 eV."]}, "run_times": {"this_property": ["VASP, r²SCAN ground state with its core levels, 2 runs: 26 s (1 atom, 24×24×24 k-mesh) and 39 s (3 atoms, 5,400 k-points) on 16 vCPUs (AMD EPYC).", "VASP, r²SCAN ΔSCF core-level binding energy from a ground state and a core-hole run, 3 runs (27 atoms, 4×4×4 k-mesh): 2.1 to 4.3 min each on 16 vCPUs (AMD EPYC), summing to 8.6 min.", "Together these used 2.6 vCPU-hours.", "Its runs, timed or not, include those on its reference."]}}